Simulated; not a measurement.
{"material": "amorphous As₄₁Te₅₉", "family": "selector and phase-change alloys", "design": {"base": "Te", "second": "As", "second_percent": 41, "third": null, "third_percent": 0, "fourth": null, "fourth_percent": 0}, "nominal_atomic_percent": {"As": 41.0, "Te": 59.0}, "method": "One cell of this glass, which learned potentials quenched from the melt and DFT then relaxed. One cell's values scatter about the glass's. The melts were cooled under a load, which was chosen to bring six trial glasses near their measured densities. So fast a quench leaves more disorder than a real glass has, and the composition may really crystallise or unmix. VASP then calculated the cells in r²SCAN+rVV10 at one k-point, without spin. A cell counts as relaxed if no force is over 0.15 eV/Å. A learned potential proposes how the ions follow a strain or a field, and directions in which it slides are pinned. That can leave one cell's modulus a fifth too high. The moduli are Voigt's averages, an upper bound. Neighbours are counted within 0.4 Å of the sum of their covalent radii but not across four-membered rings, and their means are over the atoms. The mean bond length averages each kind of bond's median. The formation energy is from the elements' crystals and molecules, whose runs had their own cutoff and k-meshes, with no correction. The electrons' responses are plain r²SCAN's. The spectrum is of independent electrons on a finer mesh, with the empty bands raised by HSE06's shift. Tauc's line is fitted where α is 100,000 to 400,000 per cm. The index is at 1550 nm, from that spectrum alone. The index leaves out the defects' absorption, below the Tauc gap or under 0.25 eV in r²SCAN. A nearly gapless cell's index can be a fifth from the others'.", "check_against_measurements": {"summary": "Against measurements on chalcogenide films and glasses, this method's mean error, and its root-mean-square error in a change, were: density 3% low and 4% (32 cases, and 1 with no value); Young's modulus 14% low and 20% (32 cases); index 7% high and 11% (18 cases); dielectric constant κ 4% high and 24% (8 cases, and 2 with no value); Tauc gap 22% low and 29% (27 cases). Over amorphous materials of all sorts, they were 1% high and 2% for 50 bond lengths, and 1% high and 13% for 53 coordination numbers. Between like materials the Tauc gap did no better than predicting no change. There were too few cases to judge dielectric constant κ. No formation energy or thermal conductivity was compared.", "properties": {"density": {"bar": "met", "least_change_taken_as_resolved": "10%"}, "Young's modulus": {"bar": "missed, with an error in a change of 20%, against a bar of 13% and 44% for predicting no change", "least_change_taken_as_resolved": "22%"}, "refractive index": {"bar": "missed, with an error in a change of 11%, against a bar of 3.5% and 22% for predicting no change", "least_change_taken_as_resolved": "13%"}, "mean bond length": {"bar": "missed, with an error in a change of 2.7% among films, against a bar of 2% and 22% for predicting no change", "least_change_taken_as_resolved": "4%"}, "mean coordination number": {"bar": "missed, with an error in a change of 13% (15% among films), against a bar of 10% and 69% for predicting no change", "least_change_taken_as_resolved": "17%"}}, "failed": {"Tauc gap, between like materials": "an error in a change of 29%, against a bar of 9% and 24% for predicting no change"}}, "atoms_in_the_cell": {"As": 42, "Te": 60}, "density_g_per_cm3": 5.472, "youngs_modulus_gpa": 20.729, "mean_coordination": 2.49, "mean_bond_length_angstrom": 2.664, "formation_energy_ev_per_atom": 0.122, "refractive_index": 4.556, "tauc_gap_ev": 0.646, "bulk_modulus_gpa": 17.672, "shear_modulus_gpa": 7.945, "hse06_gap_between_levels_at_gamma_ev": 0.286, "failures": ["It gave no response to a field. Its gap in r²SCAN is under 0.25 eV, which is too narrow for a finite field."], "structure_from_the_learned_potential": {"cubic_cell_side_angstrom": 14.706, "positions_angstrom": {"As": [[10.167, 8.544, 5.664], [11.998, 0.916, 0.375], [8.367, 3.154, 13.952], [7.567, 12.772, 4.861], [10.161, 6.968, 2.047], [0.948, 12.948, 4.03], [0.866, 11.025, 7.092], [12.459, 12.341, 12.165], [8.655, 0.893, 2.312], [1.126, 3.719, 10.488], [6.196, 0.753, 2.379], [6.874, 2.943, 8.024], [6.81, 4.774, 4.991], [10.843, 10.232, 9.162], [13.482, 12.471, 1.563], [1.211, 12.518, 10.947], [11.87, 9.788, 6.949], [11.56, 5.876, 0.289], [2.61, 12.398, 8.175], [12.406, 5.507, 10.268], [3.773, 6.32, 12.377], [8.285, 3.932, 1.616], [9.118, 12.027, 8.876], [3.556, 11.513, 0.671], [12.836, 14.462, 9.039], [14.491, 0.924, 0.658], [4.549, 8.427, 1.182], [6.408, 5.302, 7.435], [14.13, 3.222, 14.543], [6.511, 0.196, 14.157], [7.87, 6.328, 1.417], [14.097, 9.029, 10.648], [3.183, 6.622, 6.081], [3.97, 4.695, 7.418], [3.611, 0.016, 5.602], [9.639, 2.263, 6.208], [5.887, 3.136, 1.785], [14.633, 13.282, 12.907], [4.305, 12.44, 6.398], [4.295, 9.736, 13.788], [5.93, 2.628, 14.016], [8.897, 0.791, 14.552]], "Te": [[9.11, 13.036, 2.719], [11.124, 14.39, 11.104], [7.678, 10.358, 7.353], [11.837, 14.698, 3.317], [3.6, 13.591, 11.56], [7.337, 5.234, 11.551], [6.761, 7.287, 4.096], [13.646, 7.496, 0.195], [3.157, 13.905, 14.235], [5.912, 13.857, 8.22], [1.098, 3.4, 6.517], [9.405, 2.997, 8.721], [12.601, 4.039, 1.875], [7.003, 14.474, 11.581], [2.129, 8.521, 2.275], [14.485, 5.535, 11.923], [5.763, 7.457, 11.04], [0.114, 11.066, 14.347], [0.513, 0.202, 10.054], [9.945, 9.391, 1.096], [11.682, 11.918, 5.358], [5.941, 11.047, 3.684], [12.134, 7.376, 4.265], [13.589, 4.895, 5.744], [6.398, 0.534, 5.042], [14.345, 1.257, 3.242], [1.739, 8.859, 8.425], [0.655, 6.162, 2.09], [11.379, 13.034, 14.668], [13.425, 11.401, 9.537], [3.101, 14.108, 3.042], [10.514, 6.756, 11.626], [5.78, 3.084, 10.419], [5.156, 8.336, 6.34], [8.662, 8.463, 9.226], [4.81, 6.045, 0.167], [0.843, 14.185, 6.376], [10.149, 13.689, 7.205], [2.655, 5.679, 9.508], [6.4, 11.787, 11.977], [1.949, 4.362, 14.649], [14.675, 7.524, 5.491], [12.08, 8.887, 12.544], [3.914, 10.29, 9.364], [9.673, 4.586, 4.947], [4.018, 1.083, 8.678], [2.339, 10.815, 4.895], [12.802, 10.36, 2.937], [12.846, 2.394, 8.748], [12.244, 1.811, 6.065], [8.983, 10.756, 12.346], [12.456, 1.972, 12.582], [2.252, 8.413, 12.778], [9.653, 6.5, 7.292], [4.079, 5.38, 3.931], [13.161, 7.469, 8.746], [2.443, 3.095, 4.144], [2.39, 2.54, 12.457], [6.196, 11.682, 0.997], [8.124, 8.478, 13.806]]}}, "structure_relaxed_by_dft": {"cubic_cell_side_angstrom": 14.855, "positions_angstrom": {"As": [[10.416, 8.619, 5.727], [12.091, 0.887, 0.58], [8.56, 3.274, 13.939], [7.488, 13.138, 4.858], [10.414, 7.084, 2.15], [0.798, 12.759, 4.058], [0.878, 11.198, 7.391], [12.561, 12.53, 12.338], [8.575, 1.056, 2.31], [1.09, 3.669, 10.67], [6.117, 0.994, 2.282], [6.939, 2.965, 8.09], [6.901, 4.752, 4.985], [10.848, 10.381, 9.215], [13.553, 12.409, 1.569], [1.131, 12.683, 11.083], [12.052, 9.898, 7.07], [11.883, 5.877, 0.464], [2.725, 12.387, 8.507], [12.463, 5.531, 10.647], [3.706, 6.588, 12.344], [8.651, 4.084, 1.467], [9.255, 12.285, 8.796], [3.573, 11.628, 0.741], [13.066, 14.758, 9.189], [14.577, 0.862, 0.84], [4.661, 8.519, 1.074], [6.488, 5.341, 7.398], [14.294, 3.191, 0.067], [6.675, 0.301, 14.132], [8.143, 6.467, 1.412], [14.104, 9.135, 10.749], [3.191, 6.464, 5.945], [3.979, 4.595, 7.444], [3.329, 14.759, 5.777], [9.678, 2.346, 6.274], [6.203, 3.399, 1.644], [14.764, 13.405, 13.125], [4.286, 12.592, 6.617], [4.336, 9.96, 13.874], [6.118, 2.772, 14.049], [9.003, 0.914, 14.684]], "Te": [[9.055, 13.349, 2.713], [11.356, 14.726, 11.289], [7.849, 10.701, 7.137], [11.876, 14.694, 3.387], [3.587, 13.448, 11.831], [7.342, 5.425, 11.492], [6.812, 7.23, 3.992], [13.936, 7.533, 0.261], [3.082, 13.976, 14.426], [5.862, 13.924, 8.316], [1.352, 3.265, 6.471], [9.513, 3.047, 8.781], [13.02, 4.187, 2.18], [7.157, 14.667, 11.592], [2.25, 8.7, 2.148], [14.727, 5.595, 12.053], [5.733, 7.641, 11.007], [0.029, 11.133, 14.434], [0.637, 0.244, 10.131], [10.272, 9.473, 1.121], [11.842, 11.971, 5.365], [6.065, 11.203, 3.772], [12.405, 7.319, 4.532], [14.022, 4.96, 5.966], [6.187, 0.675, 4.923], [14.469, 1.07, 3.448], [1.736, 8.779, 8.504], [0.743, 6.342, 2.271], [11.463, 13.204, 0.004], [13.403, 11.508, 9.694], [3.004, 13.926, 3.247], [10.644, 6.853, 12.094], [5.835, 3.257, 10.461], [5.078, 8.236, 6.196], [8.466, 8.776, 9.105], [4.808, 6.207, 14.768], [0.65, 14.024, 6.399], [10.53, 13.876, 7.24], [2.404, 5.609, 9.392], [6.706, 11.972, 12.059], [1.94, 4.305, 14.815], [0.203, 7.609, 5.784], [12.257, 9.018, 12.8], [3.969, 10.223, 9.362], [9.68, 4.685, 5.017], [4.081, 1.15, 8.672], [1.975, 10.572, 5.096], [12.878, 10.265, 2.918], [13.064, 2.501, 8.647], [12.298, 1.971, 6.06], [9.244, 10.831, 12.464], [12.682, 1.95, 12.883], [2.248, 8.682, 12.894], [9.507, 6.699, 7.382], [4.122, 5.202, 3.78], [12.988, 7.494, 8.989], [2.445, 2.95, 3.952], [2.513, 2.594, 12.668], [6.188, 11.922, 1.1], [8.284, 8.626, 14.001]]}}, "run_times": ["melt and quench on a learned NEP in LAMMPS, and an anneal on PET-MAD-S 1.6, 6 runs (98 to 102 atoms): 855 to 1,251 s each on 4 vCPUs (AMD EPYC, Intel Xeon).", "r²SCAN+rVV10 relaxation in VASP, 6 runs (98 to 102 atoms): 991 to 1,653 s each on 16 vCPUs (AMD EPYC, Intel Xeon).", "r²SCAN response to a field in VASP, with no result, 3 runs: 79 to 4,551 s each on 16 vCPUs (AMD EPYC, Intel Xeon).", "r²SCAN+rVV10 elastic constants in VASP, 6 runs (98 to 102 atoms): 1,029 to 1,365 s each on 16 vCPUs (AMD EPYC, Intel Xeon).", "HSE06 levels in VASP, 4 runs (98 to 102 atoms): 113 to 462 s each on 16 vCPUs (AMD EPYC).", "r²SCAN optical spectrum in VASP, 4 runs (98 to 102 atoms): 667 to 1,013 s each on 16 vCPUs (AMD EPYC).", "r²SCAN response to a field in VASP (98 atoms): 7,473 s on 16 vCPUs (AMD EPYC)."]}